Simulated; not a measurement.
{"material": "monolayer MoSSe (Se side down) on RuAl(110)", "family": "contacts to monolayer semiconductors", "design": {"channel": "Se-down-MoSSe", "contact": "RuAl", "face": null}, "system": "monolayer MoSSe (Se side down) on RuAl(110)", "channel": "MoSSe (Se side down)", "contact": "RuAl", "contact_structure": "B2", "contact_face": "(110)", "method": "One unstrained sheet on a slab of the contact, relaxed in r²SCAN+rVV10 by our DFT code, with 0.1 eV of Gaussian smearing, from a structure that the learned potential PET-MAD had chosen and relaxed. The free sheet's HSE06 band edges, with spin–orbit shifts from r²SCAN in VASP, are placed by the electrostatic potential at the sheet's innermost atoms. The values are the cells' weighted mean.", "check_against_measurements": {"summary": "Against published spectra of 18 monolayers on clean conductors (such as those of Bruix et al.), hole barriers were 0.20 eV off (root mean square, and 0.64 at worst), and the change from one channel to another 0.13 eV off, while three monolayer transistors' electron barriers (Xing et al. and Liu et al.) were 0.16 to 0.63 eV under the calculated ones. The change from one contact to another is much less sure: in those spectra it was 0.23 eV off, no better than predicting no change (0.20), and in devices, mostly of thicker flakes that were calculated as one sheet, it was 0.34 eV off against 0.42, a gain that rests on one laboratory's series, with only 5 of 14 large calculated changes measured at half their size or more. One more measured contact gave no result, as its relaxation didn't settle. A later comparison, with one spectrum each of MoSSe, WSSe, PtTe₂, phosphorene, arsenene and PbI₂ (such as that of Sakano et al.), was worse: their hole barriers were 0.38 eV off (0.73 for phosphorene), and a change of channel 0.41 eV, against 0.73 for predicting none. Beyond those, only the dichalcogenides of Mo and W, PtSe₂, InSe and GaSe were compared. The other properties, the metallic compounds and most of the other contacts weren't.", "properties": {"electron barrier": {"bar": "missed, with an error of 0.23 eV in a change of contact in spectra, against 0.20 for predicting no change, though it met the bar in devices and, over all the spectra, for a change of channel", "least_change_taken_as_resolved": "0.45 eV"}, "hole barrier": {"bar": "missed, with an error of 0.23 eV in a change of contact in spectra, against 0.20 for predicting no change, though it met the bar in devices and, over all the spectra, for a change of channel", "least_change_taken_as_resolved": "0.45 eV"}}, "failed": {"a barrier's change between two contacts, against spectra": "an error in a change of 0.23 eV, against a bar of 0.40 and 0.20 for predicting no change, though it beat that against devices"}}, "limits": "This is an ideal, clean and static contact to an undoped sheet, unlike a metal that is evaporated straight onto one. The free sheet's edges are moved rigidly, which leaves out the contact's screening of the gap and the mixing of their states. Barriers read from transistors can be far lower. Only pure Fe, Co and Ni have spin, and no charge density wave is looked for, though a contact's free top layer can relax into one. The sheet can shift one thin slab's work function by up to about 0.3 eV.", "notes": ["its edges are moved with the potential at its middle, so once carriers enter a band that lies on one side, the barriers can be off by about 0.3 eV"], "caution": "Some of these results are doubtful; see the notes after them.", "definitions": "The electron barrier is the sheet's conduction edge less the Fermi level, and the hole barrier the Fermi level less its valence edge. The spacing is between the two facing planes of atoms. The work of separation parts the two without letting either relax.", "free_sheet": {"structure": "Janus 2H", "lattice_A": [3.237, 3.237], "ionisation_energy_eV": 5.588, "electron_affinity_eV": 3.641}, "values": {"electron_barrier_eV": 0.916, "hole_barrier_eV": 1.031, "work_function_of_slab_underside_eV": 4.834, "vacuum_level_change_on_adding_sheet_eV": 0.396, "rigid_work_of_separation_J_per_m2": 1.247, "spacing_between_outer_planes_A": 2.511}, "cells": [{"contact_thickness": "5 planes", "contact_strains": [0.0305, -0.0336], "area_A2": 99.8, "weight": 0.5, "values": {"electron_barrier_eV": 0.933, "hole_barrier_eV": 1.015, "work_function_of_slab_underside_eV": 4.838, "vacuum_level_change_on_adding_sheet_eV": 0.408, "rigid_work_of_separation_J_per_m2": 1.259, "spacing_between_outer_planes_A": 2.51}, "largest_force_eV_per_A": 0.036, "structure_from_learned_potential": {"cell_A": [[-1.618, 8.409, 0.0], [-11.328, -2.803, 0.0], [0.0, 0.0, 28.227]], "symbols": ["Mo", "S", "Se", "Mo", "S", "Se", "Mo", "S", "Se", "Mo", "S", "Se", "Mo", "S", "Se", "Mo", "S", "Se", "Mo", "S", "Se", "Mo", "S", "Se", "Mo", "S", "Se", "Mo", "S", "Se", "Mo", "S", "Se", "Ru", "Ru", "Ru", "Ru", "Ru", "Ru", "Ru", "Ru", "Al", "Al", "Al", "Al", "Al", "Al", "Al", "Al", "Ru", "Ru", "Ru", "Ru", "Ru", "Ru", "Ru", "Ru", "Al", "Al", "Al", "Al", "Al", "Al", "Al", "Al", "Ru", "Ru", "Ru", "Ru", "Ru", "Ru", "Ru", "Ru", "Al", "Al", "Al", "Al", "Al", "Al", "Al", "Al", "Ru", "Ru", "Ru", "Ru", "Ru", "Ru", "Ru", "Ru", "Al", "Al", "Al", "Al", "Al", "Al", "Al", "Al", "Ru", "Ru", "Ru", "Ru", "Ru", "Ru", "Ru", "Ru", "Al", "Al", "Al", "Al", "Al", "Al", "Al", "Al"], "positions_A": [[-11.3, -0.416, 19.632], [-11.375, 1.447, 21.141], [-11.432, 1.432, 17.879], [-13.008, 2.382, 19.611], [-12.914, 4.229, 21.185], [-12.97, 4.335, 17.932], [-8.06, -0.441, 19.594], [-8.145, 1.408, 21.148], [-8.136, 1.443, 17.864], [-9.762, 2.336, 19.607], [-9.707, 4.207, 21.139], [-9.723, 4.236, 17.904], [-11.315, 5.177, 19.634], [-11.285, 7.048, 21.142], [-11.259, 7.003, 17.864], [-4.822, -0.468, 19.687], [-4.893, 1.42, 21.227], [-4.851, 1.408, 18.064], [-6.515, 2.349, 19.661], [-6.483, 4.231, 21.163], [-6.471, 4.175, 17.923], [-8.08, 5.146, 19.609], [-8.104, 7.001, 21.156], [-7.983, 7.028, 17.899], [-1.605, -0.431, 19.704], [-1.578, 1.464, 21.219], [-1.624, 1.433, 18.06], [-3.251, 2.374, 19.716], [-3.26, 4.268, 21.185], [-3.293, 4.159, 17.903], [-4.856, 5.172, 19.621], [-4.84, 7.008, 21.214], [-4.798, 7.102, 17.926], [-0.689, 4.219, 15.515], [-0.046, -0.099, 15.543], [-3.574, 3.595, 15.525], [-2.908, -0.779, 15.539], [-6.423, 2.876, 15.52], [-5.778, -1.422, 15.53], [-9.182, 2.134, 15.54], [-8.61, -2.132, 15.536], [-11.127, 3.817, 15.316], [-10.326, -0.337, 15.312], [-2.624, 5.937, 15.334], [-1.833, 1.754, 15.378], [-5.47, 5.279, 15.331], [-4.635, 1.045, 15.372], [-8.296, 4.596, 15.312], [-7.473, 0.329, 15.309], [-1.214, 6.307, 13.314], [-0.405, 2.102, 13.314], [-4.046, 5.606, 13.314], [-3.237, 1.402, 13.314], [-6.878, 4.905, 13.314], [-6.069, 0.701, 13.314], [-9.71, 4.204, 13.314], [-8.901, 0.0, 13.314], [-9.912, -2.453, 13.357], [-10.721, 1.752, 13.357], [-1.416, -0.35, 13.357], [-2.225, 3.854, 13.357], [-4.248, -1.051, 13.357], [-5.057, 3.153, 13.357], [-7.08, -1.752, 13.357], [-7.889, 2.453, 13.357], [0.0, 0.0, 11.216], [-0.809, 4.204, 11.216], [-2.832, -0.701, 11.216], [-3.641, 3.504, 11.216], [-5.664, -1.402, 11.216], [-6.473, 2.803, 11.216], [-8.496, -2.102, 11.216], [-9.305, 2.102, 11.216], [-10.317, -0.35, 11.205], [-11.126, 3.854, 11.205], [-1.821, 1.752, 11.205], [-2.63, 5.956, 11.205], [-4.653, 1.051, 11.205], [-5.462, 5.256, 11.205], [-7.485, 0.35, 11.205], [-8.294, 4.555, 11.205], [-0.405, 2.102, 9.104], [-1.214, 6.307, 9.104], [-3.237, 1.402, 9.104], [-4.046, 5.606, 9.104], [-6.069, 0.701, 9.104], [-6.878, 4.905, 9.104], [-8.901, 0.0, 9.104], [-9.71, 4.204, 9.104], [-10.721, 1.752, 9.093], [-9.912, -2.453, 9.093], [-2.225, 3.854, 9.093], [-1.416, -0.35, 9.093], [-5.057, 3.153, 9.093], [-4.248, -1.051, 9.093], [-7.889, 2.453, 9.093], [-7.08, -1.752, 9.093], [-0.809, 4.204, 7.0], [0.0, 0.0, 7.0], [-3.641, 3.504, 7.0], [-2.832, -0.701, 7.0], [-6.473, 2.803, 7.0], [-5.664, -1.402, 7.0], [-9.305, 2.102, 7.0], [-8.496, -2.102, 7.0], [-11.126, 3.854, 7.002], [-10.317, -0.35, 7.002], [-2.63, 5.956, 7.002], [-1.821, 1.752, 7.002], [-5.462, 5.256, 7.002], [-4.653, 1.051, 7.002], [-8.294, 4.555, 7.002], [-7.485, 0.35, 7.002]]}, "structure_after_dft": {"cell_A": [[-1.618, 8.409, 0.0], [-11.328, -2.803, 0.0], [0.0, 0.0, 28.227]], "symbols": ["Mo", "S", "Se", "Mo", "S", "Se", "Mo", "S", "Se", "Mo", "S", "Se", "Mo", "S", "Se", "Mo", "S", "Se", "Mo", "S", "Se", "Mo", "S", "Se", "Mo", "S", "Se", "Mo", "S", "Se", "Mo", "S", "Se", "Ru", "Ru", "Ru", "Ru", "Ru", "Ru", "Ru", "Ru", "Al", "Al", "Al", "Al", "Al", "Al", "Al", "Al", "Ru", "Ru", "Ru", "Ru", "Ru", "Ru", "Ru", "Ru", "Al", "Al", "Al", "Al", "Al", "Al", "Al", "Al", "Ru", "Ru", "Ru", "Ru", "Ru", "Ru", "Ru", "Ru", "Al", "Al", "Al", "Al", "Al", "Al", "Al", "Al", "Ru", "Ru", "Ru", "Ru", "Ru", "Ru", "Ru", "Ru", "Al", "Al", "Al", "Al", "Al", "Al", "Al", "Al", "Ru", "Ru", "Ru", "Ru", "Ru", "Ru", "Ru", "Ru", "Al", "Al", "Al", "Al", "Al", "Al", "Al", "Al"], "positions_A": [[-11.33, -0.447, 19.623], [-11.398, 1.43, 21.118], [-11.456, 1.418, 17.878], [-13.02, 2.374, 19.595], [-12.93, 4.213, 21.173], [-12.983, 4.34, 17.93], [-8.087, -0.46, 19.588], [-8.161, 1.393, 21.123], [-8.179, 1.423, 17.884], [-9.784, 2.338, 19.605], [-9.71, 4.196, 21.146], [-9.75, 4.225, 17.925], [-11.323, 5.162, 19.653], [-11.308, 7.039, 21.129], [-11.271, 6.977, 17.858], [-4.835, -0.466, 19.688], [-4.899, 1.412, 21.21], [-4.855, 1.375, 18.032], [-6.519, 2.322, 19.646], [-6.493, 4.201, 21.134], [-6.494, 4.123, 17.896], [-8.095, 5.121, 19.605], [-8.114, 6.989, 21.126], [-7.992, 7.01, 17.894], [-1.609, -0.425, 19.709], [-1.599, 1.457, 21.21], [-1.637, 1.412, 18.025], [-3.261, 2.349, 19.698], [-3.279, 4.249, 21.147], [-3.315, 4.149, 17.895], [-4.885, 5.14, 19.595], [-4.85, 6.985, 21.176], [-4.808, 7.096, 17.932], [-0.7, 4.212, 15.505], [-0.037, -0.104, 15.518], [-3.571, 3.576, 15.506], [-2.907, -0.757, 15.526], [-6.426, 2.929, 15.524], [-5.774, -1.423, 15.519], [-9.163, 2.11, 15.534], [-8.602, -2.127, 15.514], [-11.124, 3.807, 15.293], [-10.326, -0.352, 15.287], [-2.631, 5.938, 15.309], [-1.821, 1.725, 15.35], [-5.46, 5.3, 15.304], [-4.654, 1.068, 15.35], [-8.302, 4.601, 15.281], [-7.476, 0.32, 15.277], [-1.214, 6.307, 13.29], [-0.405, 2.102, 13.29], [-4.046, 5.606, 13.29], [-3.237, 1.402, 13.29], [-6.878, 4.905, 13.29], [-6.069, 0.701, 13.29], [-9.71, 4.204, 13.29], [-8.901, 0.0, 13.29], [-9.912, -2.453, 13.363], [-10.721, 1.752, 13.363], [-1.416, -0.35, 13.363], [-2.225, 3.854, 13.363], [-4.248, -1.051, 13.363], [-5.057, 3.153, 13.363], [-7.08, -1.752, 13.363], [-7.889, 2.453, 13.363], [0.0, 0.0, 11.233], [-0.809, 4.204, 11.233], [-2.832, -0.701, 11.233], [-3.641, 3.504, 11.233], [-5.664, -1.402, 11.233], [-6.473, 2.803, 11.233], [-8.496, -2.102, 11.233], [-9.305, 2.102, 11.233], [-10.317, -0.35, 11.194], [-11.126, 3.854, 11.194], [-1.821, 1.752, 11.194], [-2.63, 5.956, 11.194], [-4.653, 1.051, 11.194], [-5.462, 5.256, 11.194], [-7.485, 0.35, 11.194], [-8.294, 4.555, 11.194], [-0.405, 2.102, 9.106], [-1.214, 6.307, 9.106], [-3.237, 1.402, 9.106], [-4.046, 5.606, 9.106], [-6.069, 0.701, 9.106], [-6.878, 4.905, 9.106], [-8.901, 0.0, 9.106], [-9.71, 4.204, 9.106], [-10.721, 1.752, 9.132], [-9.912, -2.453, 9.132], [-2.225, 3.854, 9.132], [-1.416, -0.35, 9.132], [-5.057, 3.153, 9.132], [-4.248, -1.051, 9.132], [-7.889, 2.453, 9.132], [-7.08, -1.752, 9.132], [-0.809, 4.204, 7.02], [0.0, 0.0, 7.02], [-3.641, 3.504, 7.02], [-2.832, -0.701, 7.02], [-6.473, 2.803, 7.02], [-5.664, -1.402, 7.02], [-9.305, 2.102, 7.02], [-8.496, -2.102, 7.02], [-11.126, 3.854, 7.013], [-10.317, -0.35, 7.013], [-2.63, 5.956, 7.013], [-1.821, 1.752, 7.013], [-5.462, 5.256, 7.013], [-4.653, 1.051, 7.013], [-8.294, 4.555, 7.013], [-7.485, 0.35, 7.013]]}}, {"contact_thickness": "6 planes", "contact_strains": [0.0305, -0.0336], "area_A2": 99.8, "weight": 0.5, "values": {"electron_barrier_eV": 0.9, "hole_barrier_eV": 1.047, "work_function_of_slab_underside_eV": 4.829, "vacuum_level_change_on_adding_sheet_eV": 0.385, "rigid_work_of_separation_J_per_m2": 1.234, "spacing_between_outer_planes_A": 2.512}, "largest_force_eV_per_A": 0.04, "structure_from_learned_potential": {"cell_A": [[-1.618, 8.409, 0.0], [-11.328, -2.803, 0.0], [0.0, 0.0, 30.349]], "symbols": ["Mo", "S", "Se", "Mo", "S", "Se", "Mo", "S", "Se", "Mo", "S", "Se", "Mo", "S", "Se", "Mo", "S", "Se", "Mo", "S", "Se", "Mo", "S", "Se", "Mo", "S", "Se", "Mo", "S", "Se", "Mo", "S", "Se", "Ru", "Ru", "Ru", "Ru", "Ru", "Ru", "Ru", "Ru", "Al", "Al", "Al", "Al", "Al", "Al", "Al", "Al", "Ru", "Ru", "Ru", "Ru", "Ru", "Ru", "Ru", "Ru", "Al", "Al", "Al", "Al", "Al", "Al", "Al", "Al", "Ru", "Ru", "Ru", "Ru", "Ru", "Ru", "Ru", "Ru", "Al", "Al", "Al", "Al", "Al", "Al", "Al", "Al", "Ru", "Ru", "Ru", "Ru", "Ru", "Ru", "Ru", "Ru", "Al", "Al", "Al", "Al", "Al", "Al", "Al", "Al", "Ru", "Ru", "Ru", "Ru", "Ru", "Ru", "Ru", "Ru", "Al", "Al", "Al", "Al", "Al", "Al", "Al", "Al", "Ru", "Ru", "Ru", "Ru", "Ru", "Ru", "Ru", "Ru", "Al", "Al", "Al", "Al", "Al", "Al", "Al", "Al"], "positions_A": [[-18.649, 3.75, 21.783], [-18.617, 5.632, 23.285], [-18.606, 5.576, 20.045], [-20.215, 6.547, 21.73], [-20.238, 8.402, 23.278], [-20.118, 8.429, 20.022], [-15.385, 3.776, 21.837], [-15.395, 5.67, 23.306], [-15.428, 5.56, 20.024], [-16.992, 6.573, 21.743], [-16.974, 8.409, 23.335], [-16.933, 8.503, 20.048], [-18.575, 9.342, 21.809], [-18.646, 11.231, 23.349], [-18.604, 11.218, 20.185], [-12.106, 3.788, 21.753], [-12.182, 5.651, 23.261], [-12.238, 5.636, 20.0], [-13.814, 6.587, 21.732], [-13.72, 8.434, 23.306], [-13.777, 8.54, 20.053], [-15.357, 9.38, 21.826], [-15.331, 11.274, 23.34], [-15.377, 11.243, 20.18], [-8.866, 3.764, 21.716], [-8.952, 5.612, 23.27], [-8.942, 5.647, 19.985], [-10.568, 6.54, 21.728], [-10.513, 8.411, 23.26], [-10.529, 8.44, 20.025], [-12.121, 9.381, 21.755], [-12.092, 11.252, 23.264], [-12.065, 11.208, 19.987], [-0.854, 4.106, 17.665], [0.12, 0.015, 17.637], [-3.716, 3.426, 17.661], [-2.765, -0.61, 17.646], [-6.586, 2.784, 17.652], [-5.615, -1.329, 17.643], [-9.419, 2.073, 17.658], [-8.374, -2.07, 17.662], [-11.135, 3.866, 17.431], [-10.318, -0.386, 17.435], [-2.642, 5.958, 17.496], [-1.815, 1.732, 17.452], [-5.444, 5.25, 17.491], [-4.661, 1.074, 17.45], [-8.282, 4.534, 17.428], [-7.486, 0.392, 17.431], [-1.214, 6.307, 15.433], [-0.405, 2.102, 15.433], [-4.046, 5.606, 15.433], [-3.237, 1.402, 15.433], [-6.878, 4.905, 15.433], [-6.069, 0.701, 15.433], [-9.71, 4.204, 15.433], [-8.901, 0.0, 15.433], [-9.912, -2.453, 15.484], [-10.721, 1.752, 15.484], [-1.416, -0.35, 15.484], [-2.225, 3.854, 15.484], [-4.248, -1.051, 15.484], [-5.057, 3.153, 15.484], [-7.08, -1.752, 15.484], [-7.889, 2.453, 15.484], [0.0, 0.0, 13.351], [-0.809, 4.204, 13.351], [-2.832, -0.701, 13.351], [-3.641, 3.504, 13.351], [-5.664, -1.402, 13.351], [-6.473, 2.803, 13.351], [-8.496, -2.102, 13.351], [-9.305, 2.102, 13.351], [-10.317, -0.35, 13.315], [-11.126, 3.854, 13.315], [-1.821, 1.752, 13.315], [-2.63, 5.956, 13.315], [-4.653, 1.051, 13.315], [-5.462, 5.256, 13.315], [-7.485, 0.35, 13.315], [-8.294, 4.555, 13.315], [-0.405, 2.102, 11.201], [-1.214, 6.307, 11.201], [-3.237, 1.402, 11.201], [-4.046, 5.606, 11.201], [-6.069, 0.701, 11.201], [-6.878, 4.905, 11.201], [-8.901, 0.0, 11.201], [-9.71, 4.204, 11.201], [-10.721, 1.752, 11.236], [-9.912, -2.453, 11.236], [-2.225, 3.854, 11.236], [-1.416, -0.35, 11.236], [-5.057, 3.153, 11.236], [-4.248, -1.051, 11.236], [-7.889, 2.453, 11.236], [-7.08, -1.752, 11.236], [-0.809, 4.204, 9.12], [0.0, 0.0, 9.12], [-3.641, 3.504, 9.12], [-2.832, -0.701, 9.12], [-6.473, 2.803, 9.12], [-5.664, -1.402, 9.12], [-9.305, 2.102, 9.12], [-8.496, -2.102, 9.12], [-11.126, 3.854, 9.085], [-10.317, -0.35, 9.085], [-2.63, 5.956, 9.085], [-1.821, 1.752, 9.085], [-5.462, 5.256, 9.085], [-4.653, 1.051, 9.085], [-8.294, 4.555, 9.085], [-7.485, 0.35, 9.085], [-1.214, 6.307, 7.0], [-0.405, 2.102, 7.0], [-4.046, 5.606, 7.0], [-3.237, 1.402, 7.0], [-6.878, 4.905, 7.0], [-6.069, 0.701, 7.0], [-9.71, 4.204, 7.0], [-8.901, 0.0, 7.0], [-9.912, -2.453, 7.016], [-10.721, 1.752, 7.016], [-1.416, -0.35, 7.016], [-2.225, 3.854, 7.016], [-4.248, -1.051, 7.016], [-5.057, 3.153, 7.016], [-7.08, -1.752, 7.016], [-7.889, 2.453, 7.016]]}, "structure_after_dft": {"cell_A": [[-1.618, 8.409, 0.0], [-11.328, -2.803, 0.0], [0.0, 0.0, 30.349]], "symbols": ["Mo", "S", "Se", "Mo", "S", "Se", "Mo", "S", "Se", "Mo", "S", "Se", "Mo", "S", "Se", "Mo", "S", "Se", "Mo", "S", "Se", "Mo", "S", "Se", "Mo", "S", "Se", "Mo", "S", "Se", "Mo", "S", "Se", "Ru", "Ru", "Ru", "Ru", "Ru", "Ru", "Ru", "Ru", "Al", "Al", "Al", "Al", "Al", "Al", "Al", "Al", "Ru", "Ru", "Ru", "Ru", "Ru", "Ru", "Ru", "Ru", "Al", "Al", "Al", "Al", "Al", "Al", "Al", "Al", "Ru", "Ru", "Ru", "Ru", "Ru", "Ru", "Ru", "Ru", "Al", "Al", "Al", "Al", "Al", "Al", "Al", "Al", "Ru", "Ru", "Ru", "Ru", "Ru", "Ru", "Ru", "Ru", "Al", "Al", "Al", "Al", "Al", "Al", "Al", "Al", "Ru", "Ru", "Ru", "Ru", "Ru", "Ru", "Ru", "Ru", "Al", "Al", "Al", "Al", "Al", "Al", "Al", "Al", "Ru", "Ru", "Ru", "Ru", "Ru", "Ru", "Ru", "Ru", "Al", "Al", "Al", "Al", "Al", "Al", "Al", "Al"], "positions_A": [[-18.668, 3.724, 21.768], [-18.641, 5.604, 23.256], [-18.642, 5.524, 20.018], [-20.244, 6.525, 21.728], [-20.262, 8.394, 23.245], [-20.14, 8.413, 20.011], [-15.411, 3.756, 21.82], [-15.429, 5.653, 23.271], [-15.462, 5.556, 20.015], [-17.033, 6.545, 21.717], [-17.001, 8.389, 23.297], [-16.955, 8.499, 20.048], [-18.602, 9.346, 21.805], [-18.665, 11.223, 23.33], [-18.622, 11.189, 20.153], [-12.15, 3.762, 21.748], [-12.22, 5.636, 23.245], [-12.277, 5.627, 20.002], [-13.84, 6.581, 21.72], [-13.755, 8.42, 23.298], [-13.804, 8.546, 20.052], [-15.378, 9.387, 21.829], [-15.368, 11.27, 23.332], [-15.404, 11.229, 20.15], [-8.908, 3.747, 21.707], [-8.979, 5.597, 23.248], [-9.006, 5.634, 20.006], [-10.605, 6.544, 21.735], [-10.531, 8.405, 23.272], [-10.574, 8.427, 20.06], [-12.148, 9.368, 21.779], [-12.128, 11.247, 23.252], [-12.093, 11.181, 19.979], [-0.847, 4.103, 17.63], [0.111, 0.006, 17.623], [-3.717, 3.45, 17.64], [-2.764, -0.632, 17.625], [-6.59, 2.781, 17.633], [-5.615, -1.275, 17.637], [-9.412, 2.081, 17.613], [-8.353, -2.096, 17.627], [-11.136, 3.856, 17.419], [-10.312, -0.4, 17.424], [-2.63, 5.934, 17.482], [-1.82, 1.731, 17.437], [-5.463, 5.267, 17.482], [-4.652, 1.1, 17.431], [-8.283, 4.527, 17.408], [-7.496, 0.394, 17.412], [-1.214, 6.307, 15.423], [-0.405, 2.102, 15.423], [-4.046, 5.606, 15.423], [-3.237, 1.402, 15.423], [-6.878, 4.905, 15.423], [-6.069, 0.701, 15.423], [-9.71, 4.204, 15.423], [-8.901, 0.0, 15.423], [-9.912, -2.453, 15.468], [-10.721, 1.752, 15.468], [-1.416, -0.35, 15.468], [-2.225, 3.854, 15.468], [-4.248, -1.051, 15.468], [-5.057, 3.153, 15.468], [-7.08, -1.752, 15.468], [-7.889, 2.453, 15.468], [0.0, 0.0, 13.341], [-0.809, 4.204, 13.341], [-2.832, -0.701, 13.341], [-3.641, 3.504, 13.341], [-5.664, -1.402, 13.341], [-6.473, 2.803, 13.341], [-8.496, -2.102, 13.341], [-9.305, 2.102, 13.341], [-10.317, -0.35, 13.329], [-11.126, 3.854, 13.329], [-1.821, 1.752, 13.329], [-2.63, 5.956, 13.329], [-4.653, 1.051, 13.329], [-5.462, 5.256, 13.329], [-7.485, 0.35, 13.329], [-8.294, 4.555, 13.329], [-0.405, 2.102, 11.223], [-1.214, 6.307, 11.223], [-3.237, 1.402, 11.223], [-4.046, 5.606, 11.223], [-6.069, 0.701, 11.223], [-6.878, 4.905, 11.223], [-8.901, 0.0, 11.223], [-9.71, 4.204, 11.223], [-10.721, 1.752, 11.227], [-9.912, -2.453, 11.227], [-2.225, 3.854, 11.227], [-1.416, -0.35, 11.227], [-5.057, 3.153, 11.227], [-4.248, -1.051, 11.227], [-7.889, 2.453, 11.227], [-7.08, -1.752, 11.227], [-0.809, 4.204, 9.126], [0.0, 0.0, 9.126], [-3.641, 3.504, 9.126], [-2.832, -0.701, 9.126], [-6.473, 2.803, 9.126], [-5.664, -1.402, 9.126], [-9.305, 2.102, 9.126], [-8.496, -2.102, 9.126], [-11.126, 3.854, 9.124], [-10.317, -0.35, 9.124], [-2.63, 5.956, 9.124], [-1.821, 1.752, 9.124], [-5.462, 5.256, 9.124], [-4.653, 1.051, 9.124], [-8.294, 4.555, 9.124], [-7.485, 0.35, 9.124], [-1.214, 6.307, 7.024], [-0.405, 2.102, 7.024], [-4.046, 5.606, 7.024], [-3.237, 1.402, 7.024], [-6.878, 4.905, 7.024], [-6.069, 0.701, 7.024], [-9.71, 4.204, 7.024], [-8.901, 0.0, 7.024], [-9.912, -2.453, 7.029], [-10.721, 1.752, 7.029], [-1.416, -0.35, 7.029], [-2.225, 3.854, 7.029], [-4.248, -1.051, 7.029], [-5.057, 3.153, 7.029], [-7.08, -1.752, 7.029], [-7.889, 2.453, 7.029]]}}], "notes_on_the_results": {"notes": ["the sheet is polar, so its ionisation energy and affinity are those of the side that faces the contact; on the free sheet's far side the vacuum level differs from that side's by +0.74 eV, in r²SCAN", "the sheet is chemically bound, by over 1 J/m², so mixed states may lie in its gap, and the barriers only say where the free sheet's edges would lie"]}, "run_times": ["starting structure from the learned potential PET-MAD, 2 runs (113 to 129 atoms): 88 to 101 s each on 16 vCPUs (AMD EPYC, Intel Xeon).", "r²SCAN+rVV10 relaxation in our DFT code, 2 runs (113 to 129 atoms): 462 to 468 s each on 60 vCPUs (Intel Xeon).", "r²SCAN+rVV10 single point in our DFT code, 2 runs (113 to 129 atoms): 152 to 227 s each on 60 vCPUs (AMD EPYC).", "r²SCAN+rVV10 single points on the whole and its two parts in our DFT code, 2 runs (113 to 129 atoms): 169 to 172 s each on 60 vCPUs (AMD EPYC)."]}